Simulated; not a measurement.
{"formula": "Ba4Cr2WMoO12", "space_group": "R-3m", "property": "orbital make-up of the electronic states", "method": {"name": "r²SCAN+U (U = 1 eV on Cr, 3 eV on W and 2.7 eV on Mo), with Löwdin's projections of the states", "program": "our DFT code", "known_error": "In our tests on eleven compounds of Cr to Ni, VASP's U, which acts on other orbitals than our DFT code's, gave the d states 1 to 9 points more of the valence edge, in one made the lowest empty state another band's, and moved the d states' centre up by up to 0.4 eV and the anion's p down by up to 0.6 in the five where those were compared, while another choice of orbitals often changes a share by 10 to 60% of itself."}, "notes": ["Our DFT code projects the states on free atoms' orbitals, made orthogonal by Löwdin's method, and our own script averages over energy, so counts and shares are approximate.", "A shell's centre is the mean energy of the middle 80% of its filled states, over all its element's atoms, and its marks are the means around their 10% and 90% points. Its count includes its share of the bonds, so a formally empty shell has one too.", "What a shell has below the lowest energy that is counted, as in the 2s bands of N, O and F, is left out, so its count can be short.", "Energies are from the valence-band top, and states are counted down to −12 eV, or −17 for Ba 5p. A shell may have gaps between its marks, so its centre is a mean and needn't be a level. Weight in a distant band can pull a mark far out, and the centre too.", "The U lowers the filled states of the shell that it acts on and raises the empty ones, so these figures depend on its size.", "The shares of the highest filled and the lowest empty state are means over any states that are degenerate with them. Those within 0.3 eV can differ, since a flatter band nearby can outweigh that state.", "The rest of the states lies in shells that aren't named, such as most elements' outer s, or in no orbital, as between the atoms. Most metals' empty p shells aren't projected on, so their neighbours' counts and shares take in part of that weight.", "The empty d shell of Ba is projected on for the shares, and not for the counts.", "The d shell of Ba is wide enough to take in part of the neighbours' states, so its weight in the filled states can be too high.", "These states are calculated without spin–orbit coupling, which would split Ba 5p and W 5d.", "The remaining notes are on the crystal's structure and ground state.", "The gap in r²SCAN+U may be too narrow, but a U on Mo or W can also open a gap in a crystal that is really a metal.", "r²SCAN+U can choose the wrong magnetic order, or give one to a crystal that really has none."], "caution": "The crystal's structure or ground state is in some doubt; see the notes after the results.", "structure": {"cell": {"a": 5.67, "c": 28.014}, "sites": [["Ba", "6c", 0, 0, 0.1271], ["Ba", "6c", 0, 0, 0.3769], ["Cr", "6c", 0, 0, 0.249], ["W", "3a", 0, 0, 0], ["Mo", "3b", 0, 0, 0.5], ["O", "18h", 0.1612, 0.8388, 0.9604], ["O", "18h", 0.1658, 0.8342, 0.2103]], "relaxed_in": "r²SCAN+U (U = 1 eV on Cr, 3 eV on W and 2.7 eV on Mo)", "starting_structure": "a calculated one from the Materials Project"}, "values": {"filled_shells": {"Ba 5p": {"electrons_per_atom": 5.9, "centre_eV": -11.95, "lower_mark_eV": -12.3, "upper_mark_eV": -9.9}, "Cr 3d": {"electrons_per_atom": 4.1, "centre_eV": -3.38, "lower_mark_eV": -5.7, "upper_mark_eV": -1.3}, "W 5d": {"electrons_per_atom": 3.0, "centre_eV": -6.15, "lower_mark_eV": -7.2, "upper_mark_eV": -4.7}, "Mo 4d": {"electrons_per_atom": 3.8, "centre_eV": -4.04, "lower_mark_eV": -6.0, "upper_mark_eV": -0.3}, "O 2p": {"electrons_per_atom": 5.0, "centre_eV": -3.96, "lower_mark_eV": -6.3, "upper_mark_eV": -2.1}}, "shares_within_0.3_eV_of_the_valence_band_top_percent": {"O 2p": 46, "Mo 4d": 46, "Ba 5d": 4, "Cr 3d": 2, "W 5d": 1, "the rest": 2}, "shares_within_0.3_eV_of_the_conduction_band_bottom_percent": {"Mo 4d": 53, "Cr 3d": 18, "O 2p": 17, "W 5d": 6, "Ba 5d": 4, "the rest": 2}, "shares_of_the_highest_filled_state_percent": {"O 2p": 48, "Mo 4d": 45, "Ba 5d": 4, "the rest": 2}, "shares_of_the_lowest_empty_state_percent": {"Mo 4d": 54, "Cr 3d": 21, "O 2p": 14, "W 5d": 5, "Ba 5d": 4, "the rest": 2}}, "ground_state": {"method": "r²SCAN+U", "program": "our DFT code", "energy_above_hull_meV_per_atom": 23, "magnetic_order": "antiferromagnetic"}, "notes_on_the_results": {"notes": ["The highest energy at which Ba 5p holds most of the states is −11.51 eV, and the next band begins 3.95 eV above that.", "The remaining notes are on the crystal's structure and ground state.", "The electrons with a U may settle in several states, and this is the lowest that a search found in this cell."]}, "run_times": {"this_property": ["Our DFT code, r²SCAN+U single point with density of states, 2 runs (40 atoms, 6×6×6 k-mesh, 12×12×12 k-mesh for the density of states, spin-polarised): 6.4 to 6.7 min each on 16 vCPUs (AMD EPYC).", "Of these, the runs added for the analysis of the shells (methods run: r²SCAN+U) used 1.8 vCPU-hours.", "Of these, the runs added for the analysis of the band edges (methods run: r²SCAN+U) used 1.7 vCPU-hours.", "A calculation may also rest on runs that weren't added for it."]}}